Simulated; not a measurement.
{"material": "amorphous Si₈₉P₁₁ oxide", "nominal_atomic_percent": {"O": 67.27, "P": 3.6, "Si": 29.13}, "how_its_cells_were_made": "The learned potential PET-MAD-S 1.6 cooled 6 melts of about 100 atoms (starting temperature 4300 to 4400 K) at 95 to 98 K/ps, with its pressure corrected to DFT's, to 45% of their starting temperature, and then to 300 K in a few ps. VASP, in r²SCAN+rVV10 without spin, then relaxed each glass's atoms and volume at 0 K. Springs kept the hot anions from pairing. So fast a quench leaves more disorder than a real glass has, and the composition may really crystallise or unmix.", "cell": "Number 6 of 6. One cell's values scatter about the glass's.", "atoms_in_the_cell": {"O": 68, "P": 4, "Si": 29}, "structure": {"method": "A learned potential's quench, last relaxed in r²SCAN+rVV10 by our DFT code.", "cubic_cell_side_angstrom": 11.453, "positions_angstrom": {"O": [[9.8, 4.17, 5.57], [0.35, 8.31, 9.59], [8.17, 9.46, 0.77], [5.75, 10.43, 5.87], [8.16, 7.08, 2.07], [11.22, 1.66, 9.51], [3.14, 10.01, 6.0], [10.85, 6.46, 3.27], [2.27, 0.57, 1.04], [3.72, 8.23, 3.27], [10.71, 9.24, 5.39], [7.54, 2.96, 5.81], [7.45, 2.34, 0.2], [4.18, 5.96, 7.67], [2.63, 2.76, 2.37], [11.34, 5.69, 0.7], [1.94, 0.06, 9.98], [8.22, 10.21, 5.14], [6.94, 5.17, 3.66], [10.39, 7.98, 1.13], [1.67, 9.53, 3.8], [3.72, 2.13, 8.8], [3.68, 2.45, 11.4], [1.05, 4.75, 3.16], [7.42, 5.6, 6.05], [9.3, 9.24, 10.09], [0.41, 3.27, 1.09], [6.75, 9.47, 10.08], [4.75, 1.27, 1.98], [4.42, 11.16, 8.01], [9.36, 9.33, 3.07], [10.35, 0.09, 4.26], [7.99, 2.29, 9.15], [11.35, 3.69, 7.84], [1.74, 6.91, 4.47], [6.32, 8.71, 3.93], [9.98, 8.34, 7.69], [6.98, 4.8, 1.19], [2.76, 7.97, 8.93], [10.78, 4.04, 10.41], [9.48, 3.98, 1.05], [11.01, 10.65, 8.77], [4.82, 8.61, 7.48], [5.35, 1.82, 4.55], [0.18, 11.1, 11.4], [1.09, 6.04, 8.72], [5.89, 1.02, 9.77], [1.01, 8.15, 7.2], [1.41, 7.56, 1.97], [8.23, 0.0, 10.68], [1.46, 0.35, 4.99], [6.23, 4.35, 8.63], [0.83, 4.56, 5.52], [1.71, 3.35, 9.84], [8.72, 4.36, 7.83], [5.59, 6.84, 2.22], [5.66, 1.86, 7.16], [0.29, 2.12, 3.37], [3.73, 11.28, 3.82], [2.36, 9.61, 0.29], [11.23, 2.04, 5.92], [5.22, 6.85, 9.58], [8.12, 4.59, 10.38], [5.28, 4.13, 5.59], [4.04, 4.51, 9.96], [5.13, 6.64, 4.86], [10.93, 6.61, 5.7], [6.38, 11.21, 3.44]], "P": [[1.8, 10.92, 0.03], [1.3, 7.48, 8.61], [10.88, 4.26, 0.46], [7.99, 9.86, 10.72]], "Si": [[9.69, 10.07, 4.47], [7.96, 3.88, 0.36], [4.23, 7.46, 8.4], [4.52, 10.06, 6.84], [0.23, 3.2, 9.3], [0.09, 1.12, 4.63], [2.5, 10.64, 4.64], [8.99, 8.45, 1.79], [5.05, 0.68, 3.46], [0.28, 0.18, 9.81], [10.49, 9.12, 9.01], [6.7, 10.12, 4.6], [4.95, 1.16, 8.43], [10.99, 8.01, 6.41], [5.16, 7.63, 3.57], [1.13, 3.27, 2.64], [4.98, 5.33, 8.97], [7.36, 1.36, 10.33], [11.2, 3.64, 6.23], [5.93, 2.66, 5.79], [3.36, 1.76, 1.34], [8.37, 4.3, 6.26], [6.97, 6.0, 2.27], [3.28, 3.1, 9.99], [0.48, 5.84, 4.48], [6.13, 5.41, 5.07], [2.12, 8.02, 3.37], [11.39, 6.93, 1.84], [7.74, 3.89, 8.98]]}}, "density": {"method": "The volume that VASP's r²SCAN+rVV10 gave after the learned potential's quench.", "known_error": "It was 4% from the measured density (root mean square) in 45 oxide glasses and dense films.", "g_per_cm3": 2.24}, "thermal_conductivity": {"method": "Calculated by the harmonic theory of Allen and Feldman, in r²SCAN+rVV10 without spin, by our plane-wave PAW DFT code. That relaxed the cell's atoms again at its volume, to 0.003 eV/Å, and found its force constants by perturbation theory, at 500 eV and Γ. They were interpolated to 4×4×4 wavevectors, with the long-ranged forces of the Born charges. A mode's diffusivity sums its couplings to the others by the heat flux, and we gave that sum's delta function a Gaussian's standard deviation of 1.5 meV, which is four spacings of the lower half of the modes. The modes have Bose–Einstein statistics, and the structure is frozen at every temperature. Anharmonicity, the long free paths of sound waves, any electrons' heat and a film's interfaces are left out.", "known_error": "It usually reads low, and it failed its check on films. For about 55 bulk oxide glasses at room temperature, it gave a median 0.8 of the measured value, and 0.65 to 1.1 for eight in ten. About a quarter of those were measured as diffusivities, which we multiplied by our own heat capacities. For 19 oxide and nitride films the median was 0.8 too, but that range was 0.5 to 1.6, and it predicted the changes between one laboratory's films no better than assuming none. In–Zn and In–Ga–Zn oxides read 0.45 to 0.75, and no oxide of Hf or Zr could be checked. Other temperatures are nearly unchecked, and the cold values can be much lower still, as Si₃N₄'s was at 100 K.", "at_300_k_w_per_m_k": 0.91, "along_x_y_and_z_at_300_k_w_per_m_k": [0.827, 1.03, 0.868], "by_temperature_w_per_m_k": {"100 K": 0.463, "150 K": 0.635, "200 K": 0.755, "250 K": 0.843, "300 K": 0.91, "400 K": 1.0, "500 K": 1.06, "600 K": 1.1}}, "dielectric_response": {"method": "Perturbation theory in r²SCAN+rVV10 by our DFT code, on a shifted 2×2×2 mesh, with the ions' part from the harmonic modes at Γ. One soft mode can dominate that part in a cell.", "known_error": "These weren't themselves checked against measurements. In 356 oxide cells both constants were a median 2% above those of a method in VASP, whose static constant erred by about 25% against measured oxides. That one was 1.6 to 1.8 times too high for five of nine films with much La or Zr, and only 0.4 to 0.6 of the four highest measured constants, those of Nb₂O₅, SrTa₂O₆, LaLuO₃ and a bismuth borate.", "electronic_dielectric_constant": 2.15, "static_dielectric_constant": 3.85, "mean_born_charges_e": {"O": -1.57, "P": 3.32, "Si": 3.22}}, "run_times": ["r²SCAN+rVV10 relaxation, perturbation theory with a field and Allen–Feldman sums in our DFT code (101 atoms): 450 s on 16 vCPUs (AMD EPYC)."]}